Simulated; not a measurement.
{"formula": "MnNi6Rh", "space_group": "P4/mmm", "property": "relaxed structure and formation energy", "method": {"name": "r²SCAN", "program": "dft", "known_error": "On magnetic metals in our tests, it missed measured formation enthalpies by 0.08 eV per atom and volumes by 2% on average. Its competing phases and elements may have used any of our builds. Put on one zero, their energies agreed within 0.13 meV per atom in nine of ten, but about one magnetic run in fifty ended in another state."}, "notes": ["A learned potential took the relaxation's first steps, and DFT finished it. No distortion of lower symmetry was looked for, except any that an order of spins or orbitals brings, so the crystal may be unstable against one.", "The hull is built from a list of measured and predicted phases of these elements, in the same method. Most of those were relaxed by a learned potential and then loosely by DFT, which in a few left the potential's cell as it was.", "In our tests the cohesive energies of 22 transition metals missed by 0.4 eV per atom on average, and a compound carries its elements' errors in proportion.", "The states at the Fermi level are averaged over about 0.1 eV.", "A label such as Ni1 counts that element's sites, in the structure's order.", "The formation energy is relative to antiferromagnetic δ-Mn (lower in r²SCAN than its usual form), ferromagnetic fcc Ni and fcc Rh.", "Our list of phases has no other structure of this formula, so none was compared.", "The calculation leaves out spin–orbit coupling, which is strong on Rh, and can change or remove the moments, and with them the order and any gap.", "r²SCAN can give a metal moments that are too large, or that the real one lacks, and can choose the wrong order."], "values": {"formation_energy_eV_per_atom": -0.083, "energy_above_hull_meV_per_atom": 23, "cohesive_energy_eV_per_atom": 4.66, "band_gap_eV": 0.0, "states_at_fermi_level_per_eV_per_atom": 0.96, "unenhanced_sommerfeld_coefficient_mJ_per_K2_per_mol_of_atoms": 2.27, "density_g_per_cm3": 9.27, "volume_Å3_per_atom": 11.42, "magnetic_order": "ferromagnetic", "kind_of_order_is_decided_in_this_method": true, "net_moment_μB_per_formula_unit": 9.47, "dimensions_of_bonding": 3, "is_polar": false, "nearest_neighbours_Å": {"Mn–Ni": 2.52, "Ni–Ni": 2.52, "Ni–Rh": 2.52}, "neighbours": {"Mn": "12 Ni (4 at 2.52 and 8 at 2.53 Å) [cuboctahedron]", "Ni1": "2 Mn at 2.52 Å, 2 Rh at 2.52 Å and 8 Ni at 2.53 Å [cuboctahedron]", "Ni2": "8 Ni (2 at 2.52 and 6 at 2.53 Å), 2 Rh at 2.53 Å and 2 Mn at 2.53 Å [cuboctahedron]", "Rh": "12 Ni (4 at 2.52 and 8 at 2.53 Å) [cuboctahedron]"}, "shortest_distances_of_other_pairs_Å": {"Mn–Rh": 3.57, "Mn–Mn": 3.58, "Rh–Rh": 3.58}, "lowest_mixture_of_other_formulas": [{"formula": "MnNi3", "space_group": "Pm-3m", "share_of_atoms": 0.429, "formation_energy_eV_per_atom": -0.203, "structure_is_from": "the Materials Project"}, {"formula": "Ni", "share_of_atoms": 0.429}, {"formula": "MnRh7", "space_group": "Fm-3m", "share_of_atoms": 0.143, "formation_energy_eV_per_atom": -0.129, "structure_is_by_analogy": true}], "energy_above_that_mixture_meV_per_atom": 23}, "structure": {"cell": {"a": 5.048, "c": 3.584}, "sites": [["Mn", "1a", 0, 0, 0], ["Ni", "2f", 0, 0.5, 0], ["Ni", "4k", 0.2501, 0.2501, 0.5], ["Rh", "1c", 0.5, 0.5, 0]], "relaxed_in": "r²SCAN", "before_relaxation": {"source": "a calculated one from the Alexandria database", "space_group": "P4/mmm", "cell": {"a": 5.103, "c": 3.602}, "sites": [["Mn", "1a", 0, 0, 0], ["Ni", "2f", 0, 0.5, 0], ["Ni", "4k", 0.249, 0.249, 0.5], ["Rh", "1c", 0.5, 0.5, 0]]}}, "run_times": {"relaxation_and_ground_state": ["The learned potential PET-OMat, first guess at the structure, which DFT may not use (8 atoms): 9 s on 4 vCPUs (AMD EPYC).", "r²SCAN single point, 10 runs (spin-polarised): from 9 s (8 atoms, 350 k-points, light settings) to 41 s (16 atoms, 180 k-points, light settings) on 4 vCPUs, summing to 2.9 min.", "r²SCAN single point, 2 runs (spin-polarised): 18 s (16 atoms, 8×8×8 k-mesh) and 20 s (32 atoms, 100 k-points, light settings) on 16 vCPUs.", "r²SCAN relaxation, 2 runs (spin-polarised): 11 s (8 atoms, 432 k-points, 6 steps) and 18 s (16 atoms, 6×6×6 k-mesh, 4 steps) on 16 vCPUs (AMD EPYC).", "r²SCAN single point, 3 runs (spin-polarised, light settings): from 20 s (16 atoms, 180 k-points) to 66 s (32 atoms, 128 k-points) on 16 vCPUs, summing to 2.0 min.", "r²SCAN single point (16 atoms, 192 k-points, spin-polarised, light settings): 43 s on 4 vCPUs (AMD EPYC).", "r²SCAN single point with band energies (8 atoms, 900 k-points, bands at 228 k-points, spin-polarised): 18 s on 16 vCPUs (Intel Xeon).", "Together these used 70 vCPU-minutes."]}}